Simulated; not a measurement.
{"formula": "C4H16N2O8S2Zn", "space_group": "C2/m", "property": "electric field gradients and quadrupole couplings", "method": {"name": "r²SCAN+rVV10", "program": "dft", "known_error": "In our tests on 74 crystals, 83 quadrupole couplings of various elements lay typically 10% from the measured ones, and within 25% four times in five, though small ones can be far off."}, "notes": ["The gradients are for atoms at rest. Vzz is the tensor's principal value of largest size. A coupling is the size of eQVzz/h, for the isotope's tabulated quadrupole moment Q (Stone, IAEA, INDC(NDS)-0833, 2021). A site's number counts its element's sites in the structure's order.", "Our tests had no ²H, and no ¹⁴N in a molecule. Where water or a CH₃, NH₃ or NH₄ group turns, a measured coupling is an average, and can be far smaller.", "The remaining notes are on the crystal's structure and ground state.", "The gap in r²SCAN+rVV10 is typically 20 to 30% too narrow, by our tests."], "caution": "Some of these results are doubtful; see the notes after them.", "structure": {"cell": {"a": 17.098, "b": 9.171, "c": 8.833, "beta": 119.75}, "sites": [["N", "4i", 0.1521, 0, 0.4296], ["N", "4i", 0.3242, 0, 0.0903], ["H", "4i", 0.1037, 0, 0.3005], ["H", "4i", 0.2141, 0, 0.437], ["H", "4i", 0.26, 0, -0.0183], ["H", "4i", 0.3714, 0, 0.0509], ["H", "8j", 0.0847, 0.1351, 0.52], ["H", "8j", 0.0995, 0.3692, 0.6905], ["H", "8j", 0.1494, 0.2283, 0.4418], ["H", "8j", 0.1692, 0.2714, 0.885], ["H", "8j", 0.2044, 0.1362, 0.6472], ["H", "8j", 0.2189, 0.3649, 0.7752], ["Zn", "4g", 0, 0.2562, 0], ["C", "8j", 0.1471, 0.1352, 0.5156], ["C", "8j", 0.1653, 0.3661, 0.8076], ["O", "4i", 0.1357, 0, 0.1051], ["O", "4i", 0.1439, 0, 0.8377], ["O", "4i", 0.3343, 0, 0.5733], ["O", "4i", 0.4947, 0, 0.783], ["O", "8j", 0.0245, 0.1315, 0.8481], ["O", "8j", 0.1091, 0.3677, 0.1544], ["S", "4i", 0.0852, 0, 0.9147], ["S", "4i", 0.4035, 0, 0.757]], "relaxed_in": "r²SCAN+rVV10", "starting_structure": "a measured one from the Crystallography Open Database"}, "values": {"sites": {"N1": {"Vzz_1e21_V_per_m2": 2.39, "asymmetry": 0.8, "Vzz_axis": "along b", "isotope": "14N", "quadrupole_coupling_size_MHz": 1.18, "highest_NQR_line_MHz": 1.12}, "N2": {"Vzz_1e21_V_per_m2": -2.3, "asymmetry": 0.98, "isotope": "14N", "quadrupole_coupling_size_MHz": 1.14, "highest_NQR_line_MHz": 1.13}, "H1": {"Vzz_1e21_V_per_m2": 2.99, "asymmetry": 0.05, "isotope": "2H", "quadrupole_coupling_size_MHz": 0.207, "highest_NQR_line_MHz": 0.158}, "H2": {"Vzz_1e21_V_per_m2": 2.79, "asymmetry": 0.07, "isotope": "2H", "quadrupole_coupling_size_MHz": 0.193, "highest_NQR_line_MHz": 0.148}, "H3": {"Vzz_1e21_V_per_m2": 2.44, "asymmetry": 0.03, "isotope": "2H", "quadrupole_coupling_size_MHz": 0.169, "highest_NQR_line_MHz": 0.128}, "H4": {"Vzz_1e21_V_per_m2": 2.98, "asymmetry": 0.05, "isotope": "2H", "quadrupole_coupling_size_MHz": 0.206, "highest_NQR_line_MHz": 0.157}, "H5": {"Vzz_1e21_V_per_m2": 2.81, "asymmetry": 0.1, "isotope": "2H", "quadrupole_coupling_size_MHz": 0.194, "highest_NQR_line_MHz": 0.151}, "H6": {"Vzz_1e21_V_per_m2": 2.78, "asymmetry": 0.09, "isotope": "2H", "quadrupole_coupling_size_MHz": 0.192, "highest_NQR_line_MHz": 0.148}, "H7": {"Vzz_1e21_V_per_m2": 2.72, "asymmetry": 0.07, "isotope": "2H", "quadrupole_coupling_size_MHz": 0.188, "highest_NQR_line_MHz": 0.144}, "H8": {"Vzz_1e21_V_per_m2": 2.79, "asymmetry": 0.07, "isotope": "2H", "quadrupole_coupling_size_MHz": 0.192, "highest_NQR_line_MHz": 0.148}, "H9": {"Vzz_1e21_V_per_m2": 2.76, "asymmetry": 0.1, "isotope": "2H", "quadrupole_coupling_size_MHz": 0.191, "highest_NQR_line_MHz": 0.148}, "H10": {"Vzz_1e21_V_per_m2": 2.72, "asymmetry": 0.08, "isotope": "2H", "quadrupole_coupling_size_MHz": 0.188, "highest_NQR_line_MHz": 0.145}, "Zn": {"Vzz_1e21_V_per_m2": 0.79, "asymmetry": 0.51, "isotope": "67Zn", "quadrupole_coupling_size_MHz": 2.32, "highest_NQR_line_MHz": 0.666}, "C1": {"Vzz_1e21_V_per_m2": 3.84, "asymmetry": 0.09}, "C2": {"Vzz_1e21_V_per_m2": 3.91, "asymmetry": 0.03}, "O1": {"Vzz_1e21_V_per_m2": 12.8, "asymmetry": 0.02, "isotope": "17O", "quadrupole_coupling_size_MHz": 7.9, "highest_NQR_line_MHz": 2.37}, "O2": {"Vzz_1e21_V_per_m2": 13.1, "asymmetry": 0.07, "isotope": "17O", "quadrupole_coupling_size_MHz": 8.13, "highest_NQR_line_MHz": 2.44}, "O3": {"Vzz_1e21_V_per_m2": 13.4, "asymmetry": 0.01, "isotope": "17O", "quadrupole_coupling_size_MHz": 8.3, "highest_NQR_line_MHz": 2.49}, "O4": {"Vzz_1e21_V_per_m2": 12.8, "asymmetry": 0.04, "isotope": "17O", "quadrupole_coupling_size_MHz": 7.94, "highest_NQR_line_MHz": 2.38}, "O5": {"Vzz_1e21_V_per_m2": 14.1, "asymmetry": 0.26, "isotope": "17O", "quadrupole_coupling_size_MHz": 8.75, "highest_NQR_line_MHz": 2.59}, "O6": {"Vzz_1e21_V_per_m2": 14.0, "asymmetry": 0.32, "isotope": "17O", "quadrupole_coupling_size_MHz": 8.64, "highest_NQR_line_MHz": 2.54}, "S1": {"Vzz_1e21_V_per_m2": -2.22, "asymmetry": 0.74, "isotope": "33S", "quadrupole_coupling_size_MHz": 3.73, "highest_NQR_line_MHz": 2.03}, "S2": {"Vzz_1e21_V_per_m2": -2.69, "asymmetry": 0.63, "isotope": "33S", "quadrupole_coupling_size_MHz": 4.52, "highest_NQR_line_MHz": 2.4}}}, "ground_state": {"method": "r²SCAN+rVV10", "program": "dft", "energy_above_hull_meV_per_atom": 139, "magnetic_order": "none"}, "notes_on_the_results": {"notes": ["By Löwdin's projections, N1's p orbital along the axis of Vzz holds 1.22 electrons, and the two across it 1.36 each on average; N2's p orbital along the axis of Vzz holds 1.40 electrons, and the two across it 1.27 each on average. These counts move charge from anions to cations, so they compare only between sites with like neighbours, and to about 0.03 electron. In our tests an imbalance of under 0.2 electron followed the gradient poorly.", "Where the asymmetry is near 1, Vzz's sign and axis say little.", "The remaining notes are on the crystal's structure and ground state.", "Its volume ends 6% smaller than in the measured structure from which it began. The calculation leaves out thermal and zero-point expansion."]}, "run_times": {"this_property": ["r²SCAN+rVV10 single point with electric field gradients (66 atoms, 72 k-points): 27 s on 16 vCPUs (AMD EPYC).", "r²SCAN+rVV10 single point (66 atoms, 72 k-points): 36 s on 16 vCPUs (AMD EPYC).", "Together these used 17 vCPU-minutes."]}}